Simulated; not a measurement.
{"formula": "Ne", "space_group": "Fm-3m", "property": "barrier to an atom's migration", "of": {"atom": "Ne", "mechanism": "vacancy", "path": "the easiest"}, "method": {"name": "r²SCAN+rVV10 in a supercell, on paths from nudged elastic bands in the learned potential PET-MAD", "program": "The DFT code, with UPET 0.3.1 and ASE 3.30 for the paths", "known_error": "Neutral vacancies in crystals with a gap weren't tested against measurements, but plain r²SCAN missed 15 measured barriers of other vacancies by 0.12 eV on average."}, "notes": ["The barrier is the least energy, above the lowest form of one isolated vacancy, at which the hops that were found join into an endless path. The energy to make the vacancy, its binding to other defects, and zero-point motion are left out.", "The potential's own figures, the neighbours at the saddle and the size corrections come from structures that the learned potential PET-MAD relaxed and DFT didn't. The potential was trained on r²SCAN.", "Each energy has its own size correction, for the strain between the defect and its periodic copies, which the potential finds in a cell of 256 atoms.", "The search follows a limited number of forms and hops, and can miss a lower path.", "Fixed settings of the search for hops, unless a run says otherwise: BFGS relaxes the defect's forms to 0.015 eV/Å or for 150 steps, whichever comes first. Each hop is first relaxed halfway along, in up to 5 of the roomiest ways past the atoms in between. Only hops that may bear on a barrier, and a few more, get a band, by one of those ways. Another way gets one only if its middle lies below that band's top, so a lower way can be missed. A band starts with 5 to 9 images between its ends, and has springs of 1 eV/Å² and the improved tangent. FIRE moves it to 0.3 eV/Å or for 25 steps, and then, with its top image climbing and looser limits for the others, to 0.04 eV/Å or for 80 steps. A band that passes a resting place is split there. A top image that hasn't settled is then moved on its own, by BFGS. A hop is given up if its ends relax to other places, if over 0.12 eV/Å is left on its top image, or if an atom jumps over 2.2 Å between images. In a larger cell BFGS relaxes each form and saddle to 0.01 eV/Å or for 110 steps, with a saddle kept from moving along its unstable mode, or along its band if none is found. It counts as lost there if its fastest atom's distance to one of its 4 nearest neighbours changes by over 0.3 Å. Any band still running 120 minutes into the search is stopped, and so is any relaxation at 180 minutes.", "Fixed settings of the denser bands in PET-MAD: up to 12 hops that still have no saddle, and may decide the easiest path or the barrier that was asked for, get such bands from two starts, and keep the lower. Those have 7 to 35 images between their ends, whatever number the run has set, and springs of 5 eV/Å². FIRE moves them whole for up to 250 steps, and only then do their top images climb, by BFGS. They are given up 220 minutes into the search, and in this potential the search's other two limits on time are 180 minutes longer than usual.", "Fixed settings of DFT's correction of a hop: it takes up to 10 quasi-Newton steps, which start from the potential's force constants and move no atom over 0.2 Å. They end once the next is predicted to change the energy by under 0.02 eV, or 0.06 after the last that is allowed, and that change is added. A saddle whose first forces reach 0.15 eV/Å (rms) is also tested by a step off it, if any step is left.", "The remaining notes are on the crystal's structure and ground state.", "In a crystal of molecules, the gap in r²SCAN+rVV10 was typically 35 to 45% narrower than by G₀W₀ in our tests."], "caution": "Some of these results are doubtful; see the notes after them.", "values": {"barrier_eV": 0.08, "path_crosses_the_crystal": "in all three directions", "hops_calculated_in_DFT": [{"between": "two Ne sites", "length_Å": 2.85, "direction": "along ⟨110⟩", "saddle_above_the_lowest_form_eV": 0.08}], "neighbours_of_the_moving_atom": {"at_the_limiting_saddle": "8 Ne at 2.71 to 3.02 Å", "nearest_other_atom_there": "Ne at 3.60 Å", "nearest_Ne_there_had_they_not_moved": "2.45 to 3.20 Å", "nearest_Ne_when_it_is_on_its_lattice_site": "12 at 2.85 Å"}, "size_correction_in_the_barrier_eV": 0.01, "by_the_learned_potential_alone": {"barrier_eV": 0.03, "energies_along_the_limiting_hop_without_size_correction_eV": [0.0, 0.01, 0.02, 0.02, 0.02, 0.01, 0.0], "limiting_hop_bows_by_Å": 0.0}}, "structure": {"cell": {"a": 4.025}, "sites": [["Ne", "4a", 0, 0, 0]], "relaxed_in": "r²SCAN+rVV10", "starting_structure": "a measured one from the Crystallography Open Database"}, "ground_state": {"method": "r²SCAN+rVV10", "program": "dft", "energy_above_hull_meV_per_atom": 0, "magnetic_order": "none"}, "notes_on_the_results": {"notes": ["The supercell has 64 atoms and repeats every 11.4 Å, with the crystal's lattice held. The vacancy is neutral, as a noble gas's atom is.", "For the vacancy and the saddle, DFT's energy is that of a structure which the potential relaxed and DFT didn't, since DFT's forces on it were already small.", "On the potential's vacancy and saddle, r²SCAN+rVV10 found forces of 0.01 eV/Å (rms), for which the change from relaxing, under 0.02 eV, was only estimated.", "Of 2 candidate hops, the potential has a finished band for each. With no correction for the cell's size, it has the limiting hop's top at 0.02 eV. The lowest hop that this calculation left to the potential is one of 4.02 Å along ⟨100⟩, with its top at 0.19 eV.", "To the potential this lattice is squeezed, with a mean pressure of 0.2 GPa, which can shift its own values.", "In the supercell the potential has 0.02 eV for the saddle that limits its own easiest path, and on the same structures, with no atom moved, a second potential, PET-OMat, has 0.25 eV.", "The remaining notes are on the crystal's structure and ground state.", "Its volume ends 26% smaller and its cell's a ends 10% shorter than in the measured structure from which it began. The calculation leaves out thermal and zero-point expansion."]}, "run_times": {"this_property": ["The learned potential PET-MAD, relaxations and nudged elastic bands for a vacancy's hops, then single points of the smaller cell in PET-OMat (63 atoms, at least 2 paths, minima and saddles relaxed again with 255 atoms): 2.4 min on 16 vCPUs (AMD EPYC).", "The learned potential PET-MAD, finite-difference Hessian to precondition DFT's steps, 2 runs (63 atoms): 44 to 61 s each on 4 vCPUs.", "r²SCAN+rVV10 single point, 2 runs (63 atoms, 1 k-point): 40 s each on 4 vCPUs (Intel Xeon).", "Together these used 50 vCPU-minutes."]}}